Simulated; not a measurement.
{"formula": "Y6Si2Te3S", "space_group": "C2/m", "property": "electric field gradients and quadrupole couplings", "method": {"name": "r²SCAN+rVV10", "program": "dft", "known_error": "In our tests on 74 crystals, 83 quadrupole couplings of various elements lay typically 10% from the measured ones, and within 25% four times in five, though small ones can be far off."}, "notes": ["The gradients are for atoms at rest. Vzz is the tensor's principal value of largest size. A coupling is the size of eQVzz/h, for the isotope's tabulated quadrupole moment Q (Stone, IAEA, INDC(NDS)-0833, 2021). A site's number counts its element's sites in the structure's order.", "Spin–orbit coupling is left out, which can move the gradients at and beside Te. In our tests it moved some heavy elements' by next to nothing, and Bi's in Bi₂Se₃ by over half."], "caution": "Some of these results are doubtful; see the notes after them.", "structure": {"cell": {"a": 18.492, "b": 4.166, "c": 8.509, "beta": 105.14}, "sites": [["Y", "4i", 0.1609, 0, 0.6031], ["Y", "4i", 0.1734, 0, 0.0652], ["Y", "4i", 0.4903, 0, 0.2663], ["Si", "4i", 0.3343, 0, 0.1697], ["Te", "2a", 0, 0, 0], ["Te", "4i", 0.3355, 0, 0.6658], ["S", "2c", 0, 0, 0.5]], "relaxed_in": "r²SCAN+rVV10", "starting_structure": "a calculated one from the Alexandria database"}, "values": {"sites": {"Y1": {"Vzz_1e21_V_per_m2": 5.78, "asymmetry": 0.14}, "Y2": {"Vzz_1e21_V_per_m2": 0.87, "asymmetry": 0.41}, "Y3": {"Vzz_1e21_V_per_m2": -5.63, "asymmetry": 0.02}, "Si": {"Vzz_1e21_V_per_m2": -0.19, "asymmetry": 1.0}, "Te1": {"Vzz_1e21_V_per_m2": 4.76, "asymmetry": 0.41}, "Te2": {"Vzz_1e21_V_per_m2": 3.7, "asymmetry": 0.25}, "S": {"Vzz_1e21_V_per_m2": -0.86, "asymmetry": 0.99, "isotope": "33S", "quadrupole_coupling_size_MHz": 1.44, "highest_NQR_line_MHz": 0.826}}}, "ground_state": {"method": "r²SCAN+rVV10", "program": "dft", "energy_above_hull_meV_per_atom": 19, "magnetic_order": "none"}, "notes_on_the_results": {"notes": ["At S, a coarser mesh of k-points changes the gradient by 6%.", "By Löwdin's projections, S's p orbital along the axis of Vzz holds 1.59 electrons, and the two across it 1.59 each on average. These counts move charge from anions to cations, so they compare only between sites with like neighbours, and to about 0.03 electron. In our tests an imbalance of under 0.2 electron followed the gradient poorly.", "At Y1, Y2, Y3, Si, Te1 and Te2, a coarser mesh of k-points may change the gradient by up to a quarter, or by 0.04 × 10²¹ V/m² where it is small.", "Where the asymmetry is near 1, Vzz's sign and axis say little."]}, "run_times": {"this_property": ["r²SCAN+rVV10 single point with electric field gradients, 2 runs (12 atoms): 15 s (288 k-points) and 23 s (600 k-points) on 16 vCPUs (AMD EPYC).", "r²SCAN+rVV10 single point (12 atoms, 288 k-points): 20 s on 16 vCPUs (AMD EPYC).", "Together these used 15 vCPU-minutes."]}}